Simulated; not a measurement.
{"formula": "CrO2", "space_group": "P4_2/mnm", "property": "sound speeds, the Debye temperature, and rough estimates of the thermal conductivity", "method": {"name": "Christoffel's equation for sound, starting from the crystal as relaxed in r²SCAN+U (U = 1 eV on Cr)", "program": "dft", "run_in": "r²SCAN+U", "by_quantity": ["Debye temperature, longitudinal speed of sound, transverse speed of sound: r²SCAN+U, from the elastic constants"], "in_general": "The elastic constants, from strained cells in the ground state's own method, give the speeds and the Debye temperature. Cahill's model gives the conductivity of a glass, and Slack's formula a rough one for the crystal, with no scattering calculated and the anharmonicity guessed from Poisson's ratio. In our test on 51 measured crystals, with r²SCAN's elastic constants, Slack's was typically off by a factor of 2.6, either way. The ground state's own program gives the stresses. Our own scripts fit the elastic constants to them, and apply the published formulas."}, "structure": {"cell": {"a": 4.41, "c": 2.925}, "sites": [["Cr", "2a", 0, 0, 0], ["O", "4f", 0.3025, 0.3025, 0]], "relaxed_in": "r²SCAN+U (U = 1 eV on Cr)", "starting_structure": "a measured one from the Crystallography Open Database"}, "values": {"longitudinal_sound_speed_of_a_polycrystal_in_km/s": 9.05, "shear_sound_speed_of_a_polycrystal_in_km/s": 4.91, "Debye_mean_of_the_sound_speeds_in_km/s": 5.37, "highest_sound_speed_in_any_direction_in_km/s": 10.12, "lowest_sound_speed_in_any_direction_in_km/s": 2.86, "acoustic_impedance_of_a_polycrystal_in_MRayl": 44.4, "Debye_temperature_from_the_elastic_constants_in_K": 756, "least_lattice_thermal_conductivity_at_300_K_by_Cahill's_model_in_W/(m_K)": 1.6, "lattice_thermal_conductivity_at_300_K_by_Slack's_formula_in_W/(m_K)": null}, "notes_on_the_results": {"notes": ["Sound, from the elastic constants by the DFT code's r²SCAN+U: in a polycrystal 9.05 km/s lengthwise and 4.91 in shear, from a bulk modulus of 244 GPa, a shear modulus of 118 GPa and a density of 4.90 g/cm³. Its acoustic impedance is 44.4 MRayl.", "The three waves' speeds in km/s are 7.90, 6.94 and 5.29 along a; 9.98, 5.29 and 5.29 along c. Over all directions they range from 2.86 to 10.12.", "Debye temperature: 756 K, from a mean speed of 5.37 km/s, which is over the single crystal's directions and weights the slowest waves most.", "Cahill's model gives 1.60 W/(m K) at 300 K for the conductivity that its lattice would have as a glass, which is roughly the least that it could have.", "In r²SCAN+U it is a metal, whose electrons carry and scatter heat, so Slack's estimate is left out."]}, "run_times": {"this_calculation": ["r²SCAN+U relaxation in a fixed cell for the elastic constants, 5 runs (6 atoms, 5,175 k-points, spin-polarised): from 36 s (3 steps) to 2.5 min (5 steps) on 16 vCPUs, summing to 9.1 min."]}}